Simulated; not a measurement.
{"material": "amorphous SiO₂/largely crystalline HfO₂ with an oxide layer of 50% La and 50% Sm", "family": "dipole layers between amorphous silica and largely crystalline hafnia", "design": {"dopant": "La", "codopant": "Sm", "share": 50}, "added_cations_1e14_per_cm2": {"La": 3.63, "Sm": 3.63}, "method": "Learned potentials made this structure. NEP89 quenched the two films, and PET-MAD relaxed them, and then, with every mass set to 25 u, melted the middle of the stack at 5000 K, held it at 3200 K for 4.5 ps, cooled it to 1400 K in 9 ps and then to 100 K, and relaxed it. r²SCAN in our DFT code at 500 eV (PAW, Γ point, dipole correction) then relaxed it for up to 12 steps, towards 0.12 eV/Å. Atoms tagged 0 stayed where the potentials put them, and those tagged 2 moved as one body. The undoped stacks' and crystalline oxides' values were calculated beforehand in our DFT code, with the same PAW files. A threshold shift is the vacuum step of a blank, which is the same stack with a layer of HfO₂, less this stack's. The learned potential is poor for open 4f shells, so it melted Y in place of Sm, and only the DFT relaxation tells the two apart. There Sm is trivalent, with its 4f electrons held in the core, so their levels are left out of the gap.", "check_against_measurements": "This method missed its check: for six elements, differences between mean shifts were 0.32 V off, where 0.25 was allowed and predicting no change gives 0.44. That supports a large change's direction, and not its size. The other quantities are unchecked. No measured shift was compared for Sm.", "limits": "There is no silicon channel, gate metal or fixed charge, and the layer was put at the interface by hand. The potentials have no explicit long-range electrostatics. PET-MAD's energies favour large dipoles more than r²SCAN's do, so it probably exaggerates differences between layers. The slab's free faces can set its gap. The melt's height is fixed by an assumed volume for each oxide, which the added thickness mostly repeats.", "note": "This is one small glass. Its step scatters from glass to glass by 0.6 to 1.2 V, depending on the layer, so only the mean of many is a prediction. A state's shares are as our DFT code divides it among the atoms, and another division would give other shares.", "caution": "Some of these results are doubtful; see the notes after them.", "zero_of_the_shifts": "The blank only adds HfO₂ to HfO₂, which should shift nothing, yet its vacuum step lies 0.26 ± 0.05 V from that of the stack with no layer, for an unknown cause. So the zero of these shifts is unsure by about that much, and those from the blank were mostly more negative than the measured ones.", "threshold_shift_of_all_cells_V": {"mean": -0.546, "standard_error": 0.072, "cells": 128, "mean_from_the_stack_with_no_layer": -0.282}, "r2SCAN": {"vacuum_step_hafnia_less_silica_eV": -2.479, "slab_gap_eV": 3.816, "highest_filled_state_shares": {"Si": 0.04, "O": 0.95, "Hf": 0.0, "La": 0.01, "Sm": 0.01}, "lowest_empty_state_shares": {"Si": 0.0, "O": 0.41, "Hf": 0.57, "La": 0.02, "Sm": 0.0}, "threshold_shift_V": 0.627, "largest_force_left_eV_per_angstrom": 0.057, "dopants": {"La": {"effective_coordination_number": 4.84, "oxygen_bond_angstrom": 2.399, "share_of_its_oxygens_on_Si": 0.37, "share_of_its_oxygens_on_Hf": 0.68}, "Sm": {"effective_coordination_number": 5.33, "oxygen_bond_angstrom": 2.293, "share_of_its_oxygens_on_Si": 0.64, "share_of_its_oxygens_on_Hf": 0.55}}, "Si_O_Si_bridges": 38, "oxygens_on_one_Si": 20, "O_O_bonds": 0}, "structure_from_the_learned_potentials": {"cell_angstrom": [10.5, 10.5, 29.0], "elements": "Si Si Si O O O O O Si O O O O O O O O O Si O Si O O O Si O O O O O Si O Si O O Si Si O Si Si Si O O O Si O O O Si O O Si O Si Si O O O O O O O O Si O O O Si Si O Si Si Hf O O Hf Hf O Hf O O O O O O Hf O Hf O Hf Hf O O Hf Hf O O O O Hf O O Hf O O O O Hf Hf Hf O Hf O O O O O Hf O O O O O Hf O Hf Hf O Hf O O O Hf O Hf O O O O O Hf O O O O O O O O La O Sm Sm O O La Sm O Sm La O O O La", "tags": "10100011001001011011010010101011010110001111011001101101000110010101100012212221222112122222121212221112112111221111212111212122111122222121112111111111111111111111", "positions_angstrom": [[5.563, 5.518, 11.914], [5.356, 6.507, 5.647], [5.294, 2.077, 8.996], [4.18, 5.397, 5.486], [1.628, 4.806, 5.415], [1.114, 8.47, 7.581], [4.374, 3.402, 9.467], [6.461, 5.084, 15.893], [8.049, 5.33, 5.859], [6.78, 2.412, 8.312], [8.666, 3.345, 11.541], [6.089, 2.103, 5.795], [2.906, 4.525, 7.711], [4.433, 6.292, 10.948], [0.042, 10.028, 5.783], [10.242, 1.531, 10.365], [6.866, 5.178, 10.993], [6.75, 5.894, 5.054], [2.874, 3.987, 9.194], [5.841, 6.795, 12.918], [1.043, 8.726, 5.989], [5.427, 8.186, 9.545], [2.514, 9.02, 5.43], [9.442, 9.755, 8.115], [0.928, 1.526, 9.251], [4.476, 9.098, 7.333], [1.05, 7.743, 13.501], [7.927, 3.803, 6.368], [7.863, 7.177, 15.571], [8.487, 1.21, 6.564], [8.484, 4.922, 11.042], [1.06, 2.814, 16.837], [0.017, 8.71, 8.739], [9.145, 5.919, 12.106], [3.513, 2.834, 5.774], [2.051, 8.989, 13.49], [9.698, 2.076, 11.831], [0.571, 7.324, 5.329], [4.574, 1.642, 6.147], [4.758, 7.742, 8.167], [6.582, 7.838, 19.298], [1.736, 2.892, 9.416], [5.481, 1.284, 10.373], [6.579, 9.916, 12.392], [0.358, 5.767, 5.768], [2.037, 0.332, 9.627], [0.41, 9.048, 10.255], [5.62, 6.753, 7.23], [9.351, 6.058, 8.294], [2.364, 5.301, 10.057], [9.012, 5.004, 9.49], [4.083, 9.208, 5.753], [5.086, 4.17, 12.615], [3.187, 6.693, 9.948], [9.804, 0.37, 6.987], [9.654, 7.406, 9.055], [4.896, 7.964, 5.028], [0.142, 5.61, 7.389], [4.504, 1.344, 7.751], [8.606, 0.985, 12.442], [5.213, 0.368, 17.984], [0.369, 1.413, 7.691], [4.37, 0.25, 5.329], [7.918, 5.698, 16.212], [9.456, 5.36, 5.032], [2.824, 8.211, 10.586], [3.315, 7.041, 8.334], [1.86, 9.575, 10.646], [7.849, 10.303, 13.317], [8.207, 6.273, 7.18], [3.06, 4.377, 6.087], [7.349, 2.369, 6.776], [9.922, 7.489, 18.377], [9.905, 5.202, 23.916], [6.408, 8.008, 23.971], [8.373, 10.284, 19.886], [1.158, 9.16, 23.54], [9.907, 10.451, 23.917], [8.156, 3.909, 23.545], [4.362, 1.214, 13.953], [1.157, 7.69, 22.15], [1.155, 5.165, 21.958], [2.905, 5.202, 23.911], [5.176, 8.149, 18.596], [4.329, 2.834, 18.045], [2.907, 1.326, 22.441], [3.093, 9.021, 19.976], [8.159, 9.158, 23.544], [6.404, 2.759, 23.972], [6.406, 1.322, 22.446], [1.156, 3.91, 23.539], [8.154, 2.438, 22.158], [6.704, 3.67, 19.355], [2.907, 6.576, 22.441], [8.17, 4.887, 19.815], [4.665, 10.415, 21.959], [2.762, 6.114, 20.261], [2.908, 8.012, 23.967], [4.662, 5.166, 21.96], [4.657, 3.909, 23.542], [0.638, 5.779, 18.019], [1.978, 10.023, 12.176], [1.247, 9.933, 19.907], [8.157, 7.689, 22.155], [2.18, 3.549, 19.383], [8.371, 2.866, 17.351], [8.156, 5.162, 21.961], [4.813, 3.977, 16.403], [1.498, 9.504, 16.588], [2.457, 1.961, 18.126], [4.659, 7.69, 22.153], [9.904, 1.323, 22.444], [7.876, 8.141, 18.356], [9.836, 3.844, 19.397], [9.292, 5.035, 15.585], [6.627, 6.409, 20.12], [8.156, 10.413, 21.962], [5.001, 0.519, 15.728], [6.406, 5.2, 23.918], [9.933, 0.945, 20.373], [1.257, 8.346, 18.461], [3.047, 0.805, 16.413], [1.155, 10.415, 21.957], [9.965, 3.917, 17.243], [9.91, 8.011, 23.967], [4.788, 10.122, 19.778], [4.66, 9.16, 23.542], [1.154, 2.438, 22.15], [1.005, 5.019, 19.872], [2.964, 1.039, 20.06], [6.466, 1.12, 20.215], [9.792, 6.324, 20.265], [6.408, 6.573, 22.445], [4.657, 2.44, 22.152], [9.906, 6.574, 22.443], [6.407, 10.45, 23.92], [2.908, 10.452, 23.91], [7.976, 0.327, 17.997], [2.905, 2.762, 23.965], [1.163, 0.353, 18.13], [6.724, 1.926, 18.158], [10.093, 8.623, 16.596], [9.907, 2.761, 23.969], [5.941, 2.231, 16.238], [8.757, 9.093, 13.869], [5.749, 9.152, 15.774], [9.876, 8.931, 19.871], [1.545, 10.049, 14.648], [2.961, 8.214, 16.4], [4.859, 7.26, 15.114], [3.628, 8.536, 13.499], [3.181, 7.308, 18.418], [9.564, 7.041, 13.839], [0.392, 2.358, 12.85], [8.398, 5.675, 17.847], [4.439, 4.365, 19.766], [7.972, 9.369, 16.151], [3.397, 3.855, 15.162], [5.125, 8.535, 11.641], [5.983, 2.061, 12.431], [6.587, 9.071, 20.358], [4.286, 5.525, 17.626], [7.238, 0.515, 14.666], [2.139, 2.084, 14.356]]}, "structure_after_r2SCAN": {"cell_angstrom": [10.5, 10.5, 29.0], "elements": "Si Si Si O O O O O Si O O O O O O O O O Si O Si O O O Si O O O O O Si O Si O O Si Si O Si Si Si O O O Si O O O Si O O Si O Si Si O O O O O O O O Si O O O Si Si O Si Si Hf O O Hf Hf O Hf O O O O O O Hf O Hf O Hf Hf O O Hf Hf O O O O Hf O O Hf O O O O Hf Hf Hf O Hf O O O O O Hf O O O O O Hf O Hf Hf O Hf O O O Hf O Hf O O O O O Hf O O O O O O O O La O Sm Sm O O La Sm O Sm La O O O La", "tags": "10100011001001011011010010101011010110001111011001101101000110010101100012212221222112122222121212221112112111221111212111212122111122222121112111111111111111111111", "positions_angstrom": [[5.697, 5.587, 11.82], [5.356, 6.507, 5.647], [5.305, 2.06, 8.981], [4.18, 5.397, 5.486], [1.628, 4.806, 5.415], [1.114, 8.47, 7.581], [4.448, 3.415, 9.463], [6.797, 5.078, 15.709], [8.049, 5.33, 5.859], [6.78, 2.412, 8.312], [8.816, 3.353, 11.498], [6.089, 2.103, 5.795], [2.906, 4.525, 7.711], [4.533, 6.301, 10.879], [0.042, 10.028, 5.783], [10.384, 1.518, 10.342], [6.958, 5.092, 10.907], [6.75, 5.894, 5.054], [2.938, 3.985, 9.191], [6.082, 6.907, 12.726], [1.043, 8.726, 5.989], [5.541, 8.191, 9.463], [2.514, 9.02, 5.43], [9.442, 9.755, 8.115], [1.024, 1.505, 9.191], [4.476, 9.098, 7.333], [1.375, 7.793, 13.296], [7.927, 3.803, 6.368], [8.103, 7.207, 15.45], [8.487, 1.21, 6.564], [8.582, 4.901, 10.96], [1.381, 2.812, 16.606], [0.017, 8.71, 8.739], [9.262, 5.939, 11.952], [3.513, 2.834, 5.774], [2.317, 9.077, 13.333], [9.957, 2.176, 11.781], [0.571, 7.324, 5.329], [4.574, 1.642, 6.147], [4.758, 7.742, 8.167], [6.984, 7.882, 19.157], [1.848, 2.85, 9.403], [5.485, 1.232, 10.346], [6.925, 10.096, 12.235], [0.358, 5.767, 5.768], [2.114, 0.278, 9.467], [0.462, 9.068, 10.245], [5.62, 6.753, 7.23], [9.351, 6.058, 8.294], [2.428, 5.274, 10.088], [9.069, 4.933, 9.413], [4.083, 9.208, 5.753], [5.252, 4.289, 12.643], [3.236, 6.672, 9.95], [9.804, 0.37, 6.987], [9.655, 7.402, 9.074], [4.896, 7.964, 5.028], [0.142, 5.61, 7.389], [4.504, 1.344, 7.751], [8.975, 1.096, 12.505], [5.663, 0.379, 17.754], [0.369, 1.413, 7.691], [4.37, 0.25, 5.329], [8.228, 5.724, 16.053], [9.456, 5.36, 5.032], [2.865, 8.187, 10.542], [3.315, 7.041, 8.334], [1.948, 9.569, 10.538], [8.144, 10.407, 13.231], [8.207, 6.273, 7.18], [3.06, 4.377, 6.087], [7.349, 2.369, 6.776], [10.339, 7.524, 18.211], [10.297, 5.221, 23.725], [6.8, 8.028, 23.78], [8.791, 10.286, 19.715], [1.55, 9.179, 23.35], [10.299, 10.471, 23.726], [8.547, 3.928, 23.354], [4.676, 1.31, 13.779], [1.549, 7.709, 21.959], [1.547, 5.185, 21.767], [3.297, 5.221, 23.721], [5.636, 8.208, 18.368], [4.675, 2.802, 17.858], [3.299, 1.346, 22.251], [3.522, 9.054, 19.808], [8.55, 9.178, 23.354], [6.795, 2.778, 23.781], [6.798, 1.342, 22.256], [1.548, 3.929, 23.349], [8.546, 2.458, 21.968], [7.093, 3.691, 19.175], [3.299, 6.595, 22.251], [8.542, 4.921, 19.621], [5.057, 10.434, 21.768], [3.142, 6.092, 20.101], [3.299, 8.031, 23.776], [5.054, 5.186, 21.769], [5.049, 3.929, 23.351], [1.032, 5.811, 17.833], [2.216, 10.113, 12.023], [1.673, 9.956, 19.726], [8.549, 7.708, 21.965], [2.511, 3.544, 19.174], [8.728, 2.932, 17.104], [8.548, 5.182, 21.771], [5.152, 3.983, 16.235], [1.855, 9.531, 16.403], [2.787, 1.978, 17.895], [5.051, 7.71, 21.963], [10.296, 1.343, 22.254], [8.313, 8.207, 18.273], [10.199, 3.888, 19.173], [9.614, 5.108, 15.403], [7.016, 6.45, 19.96], [8.548, 10.433, 21.771], [5.36, 0.564, 15.512], [6.798, 5.219, 23.728], [10.311, 0.987, 20.198], [1.648, 8.393, 18.299], [3.394, 0.784, 16.233], [1.547, 10.434, 21.767], [10.326, 3.959, 17.032], [10.302, 8.031, 23.777], [5.204, 10.187, 19.572], [5.052, 9.179, 23.352], [1.546, 2.458, 21.96], [1.382, 5.033, 19.68], [3.361, 1.069, 19.857], [6.815, 1.156, 20.038], [10.189, 6.343, 20.088], [6.8, 6.593, 22.255], [5.049, 2.46, 21.962], [10.298, 6.594, 22.253], [6.799, 10.469, 23.73], [3.3, 10.472, 23.72], [8.409, 0.421, 17.867], [3.296, 2.781, 23.775], [1.512, 0.381, 17.962], [7.12, 1.974, 17.956], [10.471, 8.594, 16.426], [10.299, 2.781, 23.778], [6.298, 2.287, 16.061], [9.029, 9.175, 13.764], [6.011, 9.174, 15.53], [10.304, 8.961, 19.731], [1.782, 10.121, 14.488], [3.254, 8.204, 16.158], [5.182, 7.27, 14.895], [3.894, 8.678, 13.396], [3.604, 7.307, 18.225], [9.857, 7.056, 13.69], [0.692, 2.584, 12.702], [8.737, 5.717, 17.673], [4.791, 4.278, 19.614], [8.28, 9.41, 16.045], [3.653, 3.92, 15.098], [5.32, 8.793, 11.507], [6.263, 2.21, 12.256], [6.964, 9.108, 20.22], [4.737, 5.47, 17.535], [7.478, 0.58, 14.573], [2.437, 2.174, 14.177]]}, "notes_on_the_results": {"known_limit": "Where our DFT code holds a lanthanide's 4f shell in the core, it uses pslibrary's PAW files with an added f projector. That projector was set by agreement with VASP, so a repeat in VASP isn't wholly independent. "}, "run_times": ["melt and quench of 2 cells with the learned potential PET-MAD, 64 runs (164 atoms): 2,513 to 6,662 s each on 4 vCPUs (AMD EPYC, Intel Xeon).", "r²SCAN relaxation in our DFT code, 128 runs (164 atoms): 166 to 1,082 s each on 16 vCPUs (AMD EPYC, Intel Xeon).", "HSE06 single point in our DFT code, 4 runs (164 atoms): 564 to 1,004 s each on 16 vCPUs (AMD EPYC, Intel Xeon)."]}